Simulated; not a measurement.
{"formula": "Fe2O2(TeO3)", "space_group": "P2_1/c", "property": "phonon spectrum", "method": {"name": "harmonic phonons by finite displacements in r²SCAN+U", "program": "The DFT code for the forces and phonopy 4.13 for the interpolation, with our own scripts for the force constants and sums", "known_error": "In our tests of r²SCAN on magnetic insulators, mostly with a U, the highest optical frequency at Γ, without any longitudinal shift, was typically 1% from the measured one and at worst 35% (17 crystals), and the entropy, which lacks the spins' part, up to 22% too low (4)."}, "notes": ["The force constants are from frozen waves at 8 distinct wavevectors, on a superlattice that is at least 9 Å across.", "The LO–TO splitting is from Born charges and ε∞ found by perturbation theory with PBEsol+U, on the crystal as relaxed in PBEsol+U, with a U of 3.5 eV on Fe, so the longitudinal modes and the highest frequency are less sure than the rest.", "On a superlattice under 10 Å across the displacements may be off by 5% or more, since it has few of the long waves on which they rest.", "The sums over the modes are given whether or not the crystal survives to each temperature, and leave out anharmonicity, thermal expansion and the spins' part.", "An instability between the calculated wavevectors could be missed, as could a weak one to a uniform strain.", "The Debye temperature is that of a Debye spectrum with the same mean frequency, and can lie far from the usual one, which rests on the sound waves.", "The dispersion's lines are in the reciprocal axes of the conventional cell, and run from Γ up to the wave that doubles the primitive cell. A point with * is interpolated, which is least sure for the lowest branches, and can make a real mode imaginary. At ζ = 0 the longitudinal modes have their shift for that direction. On a superlattice under 10 Å across, a low mode with * can be off by half or more, as one was in our test of HfVGe. Only the lowest and the highest modes are listed, and … stands for the rest.", "Wavevectors q are in the reciprocal axes of the conventional cell.", "The values leave out spin–orbit coupling.", "The remaining notes are on the crystal's structure and ground state.", "In our tests on oxides, the gap in r²SCAN with a U missed measured ones by 0.5 eV on average, and was about as often too wide as too narrow.", "r²SCAN+U can choose the wrong magnetic order, or give one to a crystal that really has none."], "structure": {"cell": {"a": 7.699, "b": 4.955, "c": 10.878, "beta": 103.07}, "sites": [["Fe", "4e", 0.0322, 0.0634, 0.3675], ["Fe", "4e", 0.1838, 0.04, 0.0928], ["Te", "4e", 0.3582, 0.5513, 0.3359], ["O", "4e", 0.0519, 0.7505, 0.4847], ["O", "4e", 0.0945, 0.625, 0.7308], ["O", "4e", 0.2321, 0.1056, 0.6851], ["O", "4e", 0.2594, 0.2078, 0.9362], ["O", "4e", 0.4233, 0.6293, 0.6576]], "relaxed_in": "r²SCAN+U (U = 2.5 eV on Fe)", "starting_structure": "a calculated one from the Materials Project"}, "values": {"has_imaginary_modes": false, "highest_frequency_cm-1": 777, "optical_frequencies_at_gamma_cm-1": [83, 83, 96, 96, 102, 104, 120, 128, 137, 138, 143, 145, 151, 165, 167, 169, 178, 183, 188, 190, 197, 197, 200, 207, 214, 220, 230, 230, 235, 244, 252, 254, 263, 267, 267, 272, 294, 296, 296, 298, 304, 305, 309, 314, 321, 325, 328, 328, 335, 342, 344, 349, 350, 360, 366, 372, 381, 386, 396, 396, 396, 402, 407, 411, 419, 426, 433, 440, 446, 463, 470, 479, 499, 506, 557, 563, 573, 579, 582, 597, 623, 626, 642, 644, 649, 666, 681, 719, 734, 754, 754, 761, 773], "frequencies_at_zone_boundary_cm-1": {"q = (1/2, 0, 0)": [47, 58, 84, 85, 85, 93, 99, 101, 109, 111, 123, 125, 128, 142, 144, 153, 160, 169, 170, 178, 186, 186, 190, 195, 202, 205, 211, 211, 214, 219, 226, 241, 243, 247, 248, 264, 273, 275, 282, 282, 282, 296, 297, 302, 305, 321, 324, 328, 332, 338, 339, 339, 339, 349, 362, 367, 369, 371, 376, 379, 382, 395, 398, 398, 407, 409, 410, 426, 427, 428, 434, 461, 476, 480, 486, 492, 553, 553, 558, 579, 580, 589, 594, 610, 618, 651, 654, 659, 678, 698, 719, 754, 761, 763, 769, 776], "q = (0, 0, 1/2)": [49, 49, 56, 56, 91, 91, 97, 97, 112, 112, 126, 126, 145, 145, 154, 154, 159, 159, 169, 169, 188, 188, 195, 195, 201, 201, 214, 214, 221, 221, 240, 240, 243, 243, 250, 250, 274, 274, 284, 284, 300, 300, 309, 309, 313, 313, 318, 318, 326, 326, 338, 338, 342, 342, 351, 351, 359, 359, 375, 375, 388, 388, 404, 404, 406, 406, 419, 419, 424, 424, 445, 445, 465, 465, 498, 498, 558, 558, 573, 573, 589, 589, 621, 621, 635, 635, 654, 654, 675, 675, 732, 732, 757, 757, 774, 774], "q = (1/2, 0, 1/2)": [68, 68, 80, 80, 89, 89, 99, 99, 112, 112, 125, 125, 133, 133, 148, 148, 166, 166, 178, 178, 183, 183, 191, 191, 201, 201, 213, 213, 224, 224, 227, 227, 243, 243, 248, 248, 274, 274, 282, 282, 300, 300, 302, 302, 321, 321, 323, 323, 329, 329, 341, 341, 345, 345, 356, 356, 367, 367, 377, 377, 391, 391, 402, 402, 408, 408, 421, 421, 428, 428, 438, 438, 481, 481, 499, 499, 535, 535, 576, 576, 582, 582, 606, 606, 638, 638, 657, 657, 686, 686, 741, 741, 758, 758, 772, 772], "q = (1/2, 1/2, 1/2)": [77, 77, 93, 93, 100, 100, 109, 109, 118, 118, 125, 125, 143, 143, 150, 150, 163, 163, 164, 164, 174, 174, 185, 185, 203, 203, 211, 211, 223, 223, 237, 237, 248, 248, 256, 256, 266, 266, 274, 274, 292, 292, 302, 302, 308, 308, 311, 311, 334, 334, 338, 338, 346, 346, 356, 356, 370, 370, 380, 380, 399, 399, 400, 400, 415, 415, 420, 420, 461, 461, 467, 467, 483, 483, 486, 486, 542, 542, 558, 558, 571, 571, 578, 578, 656, 656, 661, 661, 681, 681, 687, 687, 766, 766, 768, 768], "q = (1/2, 1/2, 0)": [77, 77, 89, 89, 102, 102, 109, 109, 121, 121, 125, 125, 141, 141, 150, 150, 157, 157, 174, 174, 184, 184, 185, 185, 199, 199, 202, 202, 228, 228, 236, 236, 245, 245, 250, 250, 270, 270, 283, 283, 288, 288, 297, 297, 303, 303, 322, 322, 332, 332, 341, 341, 348, 348, 353, 353, 366, 366, 380, 380, 394, 394, 408, 408, 411, 411, 423, 423, 454, 454, 467, 467, 480, 480, 500, 500, 530, 530, 557, 557, 575, 575, 589, 589, 640, 640, 672, 672, 676, 676, 690, 690, 764, 764, 771, 771], "q = (0, 1/2, 0)": [82, 82, 87, 87, 100, 100, 109, 109, 110, 110, 129, 129, 150, 150, 153, 153, 164, 164, 172, 172, 180, 180, 187, 187, 197, 197, 208, 208, 224, 224, 232, 232, 236, 236, 252, 252, 268, 268, 285, 285, 290, 290, 299, 299, 309, 309, 321, 321, 328, 328, 338, 338, 345, 345, 353, 353, 369, 369, 381, 381, 390, 390, 403, 403, 414, 414, 425, 425, 452, 452, 463, 463, 471, 471, 513, 513, 532, 532, 569, 569, 573, 573, 611, 611, 631, 631, 641, 641, 683, 683, 698, 698, 763, 763, 769, 769], "q = (0, 1/2, 1/2)": [84, 84, 87, 87, 97, 97, 108, 108, 114, 114, 127, 127, 153, 153, 153, 153, 164, 164, 169, 169, 178, 178, 183, 183, 199, 199, 211, 211, 220, 220, 231, 231, 248, 248, 258, 258, 272, 272, 277, 277, 290, 290, 297, 297, 305, 305, 313, 313, 327, 327, 342, 342, 348, 348, 350, 350, 378, 378, 383, 383, 385, 385, 407, 407, 411, 411, 414, 414, 456, 456, 461, 461, 487, 487, 496, 496, 550, 550, 558, 558, 579, 579, 596, 596, 633, 633, 643, 643, 689, 689, 695, 695, 764, 764, 768, 768]}, "dispersion_cm-1": {"(ζ, 0, 0)": {"ζ = 0": [0, 0, 0, 83, 83, 96, 97, 102, 104, 120, 128, 137, 138, 143, 145, 151, 165, 167, "…", 753, 754, 761, 769, 773], "ζ = 1/4*": [29, 35, 66, 84, 91, 92, 94, 98, 105, 118, 123, 126, 136, 142, 143, "…", 754, 757, 762, 772, 773], "ζ = 1/2": [47, 58, 84, 85, 85, 93, 99, 101, 109, 111, 123, 125, 128, 142, 144, "…", 754, 761, 763, 769, 776]}, "(0, ζ, 0)": {"ζ = 0": [0, 0, 0, 83, 83, 96, 101, 102, 104, 120, 128, 137, 138, 144, 145, 151, 165, 167, "…", 734, 754, 761, 770, 773], "ζ = 1/4*": [44, 57, 75, 91, 93, 97, 104, 104, 108, 121, 125, 134, 146, 147, 152, "…", 721, 759, 763, 770, 770], "ζ = 1/2": [82, 82, 87, 87, 100, 100, 109, 109, 110, 110, 129, 129, 150, 150, 153, 153, 164, 164, 172, 172, 180, 180, 187, 187, 197, 197, 208, 208, 224, 224, "…", 641, 641, 683, 683, 698, 698, 763, 763, 769, 769]}, "(0, 0, ζ)": {"ζ = 0": [0, 0, 0, 83, 83, 96, 102, 104, 105, 120, 128, 137, 138, 143, 146, 151, 165, 167, "…", 734, 754, 761, 766, 773], "ζ = 1/4*": [26, 28, 48, 73, 76, 96, 97, 107, 112, 116, 124, 132, 140, 145, 151, "…", 733, 755, 760, 769, 774], "ζ = 1/2": [49, 49, 56, 56, 91, 91, 97, 97, 112, 112, 126, 126, 145, 145, 154, 154, 159, 159, 169, 169, 188, 188, 195, 195, 201, 201, 214, 214, 221, 221, "…", 654, 654, 675, 675, 732, 732, 757, 757, 774, 774]}}, "density_of_states": {"bin_width_cm-1": 40, "percent_of_modes": [0, 2, 8, 7, 9, 8, 7, 9, 10, 7, 6, 5, 3, 2, 5, 2, 4, 2, 1, 4]}, "mean_frequency_cm-1": 351, "mean_frequency_by_element_cm-1": {"Fe": 245, "Te": 181, "O": 427}, "debye_temperature_of_the_mean_frequency_K": 673, "widest_gap_cm-1": 0, "zero_point_energy_meV_per_atom": 65.3, "vibrational_free_energy_meV_per_atom": {"50 K": 65, "100 K": 64, "200 K": 55, "298 K": 39, "600 K": -47, "1000 K": -217}, "vibrational_entropy_J_per_K_mol_atoms": {"50 K": 1.1, "100 K": 4.4, "200 K": 12.4, "298 K": 19.3, "600 K": 34.4, "1000 K": 46.6}, "isochoric_heat_capacity_J_per_K_mol_atoms": {"50 K": 2.6, "100 K": 7.7, "200 K": 15.4, "298 K": 19.3, "600 K": 23.2, "1000 K": 24.3}, "isochoric_specific_heat_at_298_K_J_per_g_K": 0.483, "mean_on_site_force_constant_N_per_m": {"Fe": 238, "Te": 435, "O": 202}, "rms_displacement_along_one_axis_at_298_K_Å": {"Fe": 0.069, "Te": 0.071, "O": 0.083}, "rms_displacement_along_one_axis_at_0_K_Å": {"Fe": 0.039, "Te": 0.033, "O": 0.056}, "rms_displacement_by_axis_at_298_K_Å": {"Fe": {"a": 0.074, "b": 0.068, "c": 0.065}, "Te": {"a": 0.068, "b": 0.076, "c": 0.071}, "O": {"a": 0.081, "b": 0.084, "c": 0.084}}}, "ground_state": {"method": "r²SCAN+U", "program": "dft", "energy_above_hull_meV_per_atom": 1, "magnetic_order": "antiferromagnetic"}, "notes_on_the_results": {"notes": ["The optical frequencies at Γ are without the shift of the longitudinal modes, which takes none above the highest.", "The zone's boundary is listed only where a wave doubles the cell. The softest mode there has 43% of its kinetic energy on Fe, 33% on Te and 24% on O, and moves the atoms mostly along b.", "The spectrum has no gap wider than 6 cm⁻¹.", "The forces are those of its calculated antiferromagnetic order at 0 K."]}, "run_times": {"this_property": ["r²SCAN+U single point, 217 runs (spin-polarised): from 38 s (32 atoms, 64 k-points) to 2.4 min (64 atoms, 32 k-points) on 16 vCPUs, summing to 5.9 h.", "PBEsol+U single point (32 atoms, 24 k-points, spin-polarised): 61 s on 4 vCPUs (AMD EPYC).", "PBEsol+U single point (32 atoms, 96 k-points, spin-polarised): 42 s on 16 vCPUs (AMD EPYC).", "PBEsol+U relaxation (32 atoms, 24 k-points, spin-polarised, 6 steps): 33 s on 16 vCPUs (AMD EPYC).", "PBEsol+U single point with band energies, 4 runs (32 atoms, 96 k-points, spin-polarised): from 60 s (bands at 10 k-points) to 99 s (bands at 80 k-points) on 16 vCPUs (AMD EPYC), summing to 5.2 min.", "PBEsol+U DFPT permittivity and Born charges with their ground state (32 atoms, 36 k-points, further k-points of its own for the field's response, spin-polarised): 2.1 min on 16 vCPUs (AMD EPYC).", "phonopy, phonon spectrum and thermal properties from given force constants (32 atoms): 10 s on 4 vCPUs (AMD EPYC).", "phonopy, phonon density of states from given force constants (32 atoms): 6 s on 4 vCPUs (AMD EPYC).", "phonopy, phonon dispersion from given force constants (32 atoms): 2 s on 4 vCPUs (AMD EPYC).", "Together these used 96 vCPU-hours."]}}